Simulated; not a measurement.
{"formula": "Ba2Tb2Cu2Ti2O11", "space_group": "P4/mmm", "property": "magnetic ground state among collinear orders", "method": {"name": "r²SCAN", "program": "our DFT code", "known_error": "On insulators without a U in our tests, it told rightly whether a magnet has a net moment or is an antiferromagnet in 124 of 135, missed measured ordered moments by 0.4 μB on average, and gave an order to 9 of 22 that really have none. Its competing phases and elements may have used one too. Put on one zero, their energies agreed within 0.13 meV per atom in nine of ten, but about one magnetic run in fifty ended in another state."}, "notes": ["The moments are spins alone, and a site's is that within a sphere whose radius is about 0.4 of its atom's shortest bond.", "Tb is calculated as trivalent, with its 4f electrons held in the core, so their moment and levels are left out. Its PAW file is pslibrary's, regenerated with an added f projector that was set by agreement with VASP.", "Tb's filled 4f level can really lie above the anions' bands, and narrow the gap greatly."], "caution": "Some of these results are doubtful; see the notes after them.", "values": {"magnetic_order_without_4f_moments": "antiferromagnetic", "kind_of_order_is_decided_in_this_method": true, "net_moment_without_4f_moments_μB_per_formula_unit": 0.0, "site_moments_without_4f_moments_μB": {"Cu": [0.5, -0.5]}, "list_of_orders": [{"order": "the ground state's order (spins opposed in all of the Cu–Cu pairs at 3.19 Å, all at 3.87 Å and all at 12.53 Å)", "energy_meV_per_magnetic_atom": -68}, {"order": "spins opposed in all of the Cu–Cu pairs at 3.19 Å, all at 3.87 Å and none at 12.53 Å", "energy_meV_per_magnetic_atom": -68}, {"order": "spins opposed in none of the Cu–Cu pairs at 3.19 Å, all at 3.87 Å and all at 12.53 Å", "energy_meV_per_magnetic_atom": -59}, {"order": "parallel spins (0.1 μB on Cu)", "energy_meV_per_magnetic_atom": 0}]}, "structure": {"cell": {"a": 3.873, "c": 15.694}, "sites": [["Ba", "2g", 0, 0, 0.2683], ["Tb", "1a", 0, 0, 0], ["Tb", "1b", 0, 0, 0.5], ["Cu", "2h", 0.5, 0.5, 0.3984], ["Ti", "2h", 0.5, 0.5, 0.125], ["O", "1c", 0.5, 0.5, 0], ["O", "2h", 0.5, 0.5, 0.2432], ["O", "4i", 0, 0.5, 0.1103], ["O", "4i", 0, 0.5, 0.4083]], "relaxed_in": "r²SCAN", "starting_structure": "a calculated one from the Materials Project"}, "ground_state": {"method": "r²SCAN", "program": "our DFT code", "energy_above_hull_meV_per_atom": 38}, "notes_on_the_results": {"notes": ["By their coarse meshes of k-points, the list's energies can be several meV off.", "Spins are opposed in all of the Cu–Cu pairs at 3.19 Å and in all at 3.87 Å. The spins form (112) layers 1.1 to 1.5 Å apart, two up and two down. The pairs that O bridges at over 140° are Cu–O–Cu at 3.87 Å (171°), all opposed.", "This is the lowest state found from nine collinear starts. The list's distances and energies, per Cu, are from rougher runs with fewer k-points, on the structure relaxed from parallel spins. With the two compared states relaxed and with the full k-points, this state lies 71 meV per Cu below parallel spins. In the list, the state at 0 is a metal.", "Without a U, the gap in r²SCAN of a compound with moments on an open d shell can be several times too narrow."]}}